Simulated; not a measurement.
{"formula": "Sc4P3", "space_group": "I-43d", "property": "orbital make-up of the electronic states", "method": {"name": "r²SCAN, with Löwdin's projections of the states", "program": "our DFT code", "known_error": "In our tests on 61 crystals, our DFT code and VASP agreed within 0.05 eV on a centre and 1 point on a share nine times in ten, but another choice of orbitals often changes a share by 10 to 60% of itself, and typically moves a centre by 0.1 eV, or by 0.3 for an early metal's d and 0.7 for a metal's p."}, "notes": ["Our DFT code projects the states on free atoms' orbitals, made orthogonal by Löwdin's method, and our own script averages over energy, so counts and shares are approximate.", "A shell's centre is the mean energy of the middle 80% of its filled states, over all its element's atoms, and its marks are the means around their 10% and 90% points. Its count includes its share of the bonds, so a formally empty shell has one too.", "Energies are from the Fermi level, and states are counted down to −17 eV. A shell may have gaps between its marks, so its centre is a mean and needn't be a level. Weight in a distant band can pull a mark far out, and the centre too.", "Densities of states are of both spins, and are converged to about 5%, except beside narrow peaks and in dips. Those at the Fermi level are averaged over about 0.1 eV, so beside a steep edge they take in its tail.", "The rest of the states lies in shells that aren't named, such as most elements' outer s, or in no orbital, as between the atoms. Most metals' empty p shells aren't projected on, so their neighbours' counts and shares take in part of that weight.", "The d shell of Sc is wide enough to take in part of the neighbours' states, so its weight in the filled states and at the Fermi level can be too high."], "values": {"filled_shells": {"Sc 3d": {"electrons_per_atom": 2.0, "centre_eV": -2.48, "lower_mark_eV": null, "upper_mark_eV": -0.1}, "P 3p": {"electrons_per_atom": 4.0, "centre_eV": -3.63, "lower_mark_eV": -5.2, "upper_mark_eV": -2.4}}, "states_at_the_fermi_level_per_eV_per_atom": 0.92, "mean_states_per_eV_per_atom_in_ranges_from_the_fermi_level": {"−1.5 to 0 eV": 0.29, "−0.3 to 0 eV": 1.05, "0 to 0.3 eV": 0.89, "0 to 1.5 eV": 0.68}, "shares_at_the_fermi_level_percent": {"Sc 3d": 85, "P 3p": 5, "the rest": 10}, "states_at_the_fermi_level_per_eV_per_atom_of_its_element": {"Sc 3d": 1.36, "P 3p": 0.11}}, "structure": {"cell": {"a": 7.929}, "sites": [["Sc", "16c", 0.0676, 0.0676, 0.0676], ["P", "12a", 0.375, 0, 0.25]], "relaxed_in": "r²SCAN", "starting_structure": "a calculated one, made by putting other elements into a structure from the Materials Project or the Crystallography Open Database and relaxing it with the learned potential PET-OMat"}, "ground_state": {"method": "r²SCAN", "program": "our DFT code", "energy_above_hull_meV_per_atom": 43, "magnetic_order": "none"}, "notes_on_the_results": {"notes": ["Part of Sc 3d lies far down, among the s bands, which pull its lower mark down to −7.4 eV, so that isn't given as a value.", "Within 1.5 eV of the Fermi level the density of states, per eV and atom and averaged over about 0.1 eV, is highest (1.15) at −0.25 eV. It stays above half of that from −0.38 to +0.38 eV. Unaveraged, it is under 0.002, as in a gap or a very light band, from about −1.13 to −0.48 eV."]}, "run_times": {"this_property": ["Our DFT code, r²SCAN single point with density of states (14 atoms, 7×7×7 k-mesh, 12×12×12 k-mesh for the density of states): 20 s on 16 vCPUs (AMD EPYC)."]}}